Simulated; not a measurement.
{"formula": "Ca2LaCu2Zn2Si4", "space_group": "Immm", "property": "optical response and colour of a metal", "method": {"name": "r²SCAN", "program": "dft", "known_error": "In our tests on 21 metals, its reflectance near 633 nm missed the measured one by 4 percentage points in the median, but by 19 to 28 in copper, TiN and AuAl₂, and in an earlier test by 38 in VN."}, "notes": ["The spectrum is that of independent particles, without local fields or spin–orbit coupling. The free electrons' damping isn't calculated, but taken as 0.1 eV. The transitions between bands are smeared by 0.1 eV, and their lifetimes, which would smooth peaks and dips, are left out.", "A reflectance is a flat surface's at normal incidence, and the colour is that of its mirror reflection in daylight. They and ε are means over polarisations. The film is free-standing and has that mean ε, and the sunlight is AM1.5G. The sphere is far smaller than the wavelength, and a value for a range is a mean over photon energy. The dip is the lowest clear local minimum from 390 to 750 nm, and its place is only rough.", "r²SCAN misplaces the f levels of La, so the transitions from or to them are unreliable.", "The lowest plasmon is taken as the first energy at which ε₁ rises through zero with an ε₂ under 2, or under 5 if that zero is sharp. The strongest peak of energy loss can lie far higher. Over 8 eV ε₁ often grazes zero, so the plasmon can be many eV wide, and another zero could have counted. Its energy hasn't been tested against measurement."], "values": {"unscreened_plasma_energy_of_free_electrons_eV": 3.07, "least_unscreened_plasma_energy_over_polarisations_eV": 2.22, "polarisation_of_plasmon_and_onset": "along a", "lowest_plasmon_eV": 14.02, "interband_onset_eV": null, "reflectance_percent": {"450 nm": 51, "550 nm": 42, "633 nm": 42, "650 nm": 43}, "permittivity_at_633_nm": {"ε1": 6.4, "ε2": 12}, "dip_in_reflectance": {"wavelength_nm": 590, "reflectance_percent": 40}, "interband_ε2": {"0.5 eV": 37, "0.75 eV": 35, "1 eV": 24, "1.25 eV": 18, "1.5 eV": 12, "2 eV": 12, "3 eV": 16, "5 eV": 7.5}, "colour_CIELAB": {"L*": 71, "a*": 2, "b*": -9, "C*": 9}, "sunlight_absorbed_by_an_opaque_piece_percent": 51, "daylight_through_a_10_nm_film_percent": 31, "width_of_hyperbolic_range_eV": 0.0, "absorption_of_a_small_sphere_in_water_um2_per_um3": {"400 to 700 nm": 12, "700 to 1350 nm": 7.4}, "mean_interband_ε2_from_800_to_2500_nm": 24}, "structure": {"cell": {"a": 4.133, "b": 4.192, "c": 24.497}, "sites": [["Ca", "4i", 0, 0, 0.1462], ["La", "2b", 0, 0.5, 0.5], ["Cu", "4i", 0, 0, 0.4048], ["Zn", "4j", 0.5, 0, 0.2504], ["Si", "4i", 0, 0, 0.3105], ["Si", "4j", 0.5, 0, 0.4503]], "relaxed_in": "r²SCAN", "starting_structure": "a calculated one from the Open Quantum Materials Database"}, "ground_state": {"method": "r²SCAN", "program": "dft", "energy_above_hull_meV_per_atom": 57, "magnetic_order": "none"}, "notes_on_the_results": {"notes": ["The free electrons' plasma energy is 3.07 eV (3.4 along a, 3.4 along b and 2.2 along c). The plasmon is given for light polarised along a, where the crystal conducts best. That polarisation's ε₁ first rises through zero at 1.04 eV, but with an ε₂ of 20 that is too damped to count as a plasmon. The lowest zero that is sharp, or has little loss, is the plasmon at 14.02 eV.", "Up to 8 eV, the mean ε₂ of the transitions between bands has a local peak of 20 at 2.7 eV. For light polarised along a, the ε₂ of the transitions between bands is already over 1 at 0.3 eV, the lowest energy that is looked at, so no onset is given. A clear window, in which it stays under 1 just above the plasmon, is looked for only where the plasmon lies under 5 eV.", "At 633 nm, by axis, ε is 7.0 + 12i along a, 12 + 12i along b and −0.24 + 13i along c. Depending on the polarisation, it reflects 40% along a, 41% along b and 47% along c, a contrast of 7 points.", "The absorption of a small sphere of it in water has no strong, clear peak between 0.5 and 5 eV, but rises to 70 μm² per μm³ by 5 eV. The sphere's plasmon needs ε₁ near −3.5 and a small ε₂.", "From 2.84 eV to 3.81 eV, ε₁ is negative for one polarisation and positive for another, and that is the widest of several such stretches. But to count as hyperbolic it has to be larger in size than ε₂ in both, and no such range is 0.05 eV wide. Within that stretch it comes nearest at 3.08 eV, where ε is 1.6 + 15i along a, −0.86 + 16i along b and −3.0 + 15i along c."]}, "run_times": {"this_property": ["r²SCAN single point with independent-particle optics (11 atoms, 288 k-points, 140 bands, k·p interpolation between the k-points): 2.2 min on 4 vCPUs (AMD EPYC)."]}}